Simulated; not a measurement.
{"formula": "C16H16N4O3", "space_group": "P-1", "property": "spin–orbit splittings at the band edges", "method": {"name": "r²SCAN with spin–orbit coupling", "program": "dft", "known_error": "In our tests on 11 semiconductors with no atom heavier than tellurium, r²SCAN's split-off energies were typically 5% under the measured ones (in Carrier and Wei, arXiv:cond-mat/0403409), while its gaps are usually too narrow, and its spin splittings have had only one test against measurement (Sakano et al., arXiv:1205.3005)."}, "notes": ["The bands, and so the gap, were made self-consistent with spin–orbit coupling, with no atom moved.", "The crystal has an inversion, which with time reversal keeps every level twofold, so no band's spins are split.", "Coordinates of k are in the reciprocal axes of the conventional cell.", "The remaining notes are on the crystal's structure and ground state.", "In a crystal of molecules, the gap in r²SCAN+rVV10 was typically 35 to 45% narrower than by G₀W₀ in our tests."], "structure": {"cell": {"a": 6.928, "b": 8.43, "c": 13.477, "alpha": 104.92, "beta": 96.45, "gamma": 102.82}, "sites": [["C", "2i", 0.011, 0.3372, 0.3409], ["C", "2i", 0.0074, 0.2133, 0.1588], ["C", "2i", 0.0614, 0.3562, 0.2482], ["C", "2i", 0.0916, 0.9462, 0.8354], ["C", "2i", 0.0913, 0.8221, 0.6508], ["C", "2i", 0.1404, 0.9667, 0.7417], ["C", "2i", 0.2199, 0.8382, 0.3616], ["C", "2i", 0.2467, 0.4922, 0.9634], ["C", "2i", 0.2597, 0.9795, 0.4496], ["C", "2i", 0.2718, 0.8581, 0.2685], ["C", "2i", 0.3518, 0.1413, 0.4412], ["C", "2i", 0.3626, 0.0189, 0.2609], ["C", "2i", 0.3913, 0.287, 0.529], ["C", "2i", 0.3866, 0.5691, 0.8202], ["C", "2i", 0.4031, 0.1607, 0.3468], ["C", "2i", 0.4583, 0.7758, 0.9972], ["H", "2i", 0.0504, 0.4444, 0.4111], ["H", "2i", 0.1225, 0.0547, 0.904], ["H", "2i", 0.1139, 0.3459, 0.0687], ["H", "2i", 0.1424, 0.4783, 0.2425], ["H", "2i", 0.1486, 0.7149, 0.3688], ["H", "2i", 0.1783, 0.3693, 0.904], ["H", "2i", 0.2512, 0.1058, 0.6628], ["H", "2i", 0.2422, 0.7481, 0.2005], ["H", "2i", 0.2965, 0.4418, 0.7769], ["H", "2i", 0.3402, 0.6599, 0.7843], ["H", "2i", 0.3623, 0.862, 0.994], ["H", "2i", 0.402, 0.0331, 0.1874], ["H", "2i", 0.4018, 0.1778, 0.0285], ["H", "2i", 0.4723, 0.2871, 0.3432], ["H", "2i", 0.4909, 0.7704, 0.0771], ["H", "2i", 0.4555, 0.4248, 0.1835], ["O", "2i", 0.0492, 0.2242, 0.0662], ["O", "2i", 0.2315, 0.1212, 0.7378], ["O", "2i", 0.221, 0.5175, 0.0557], ["N", "2i", 0.1311, 0.827, 0.5544], ["N", "2i", 0.2167, 0.9738, 0.5474], ["N", "2i", 0.3583, 0.6072, 0.9281], ["N", "2i", 0.425, 0.4084, 0.599]], "relaxed_in": "r²SCAN+rVV10", "starting_structure": "a measured one from the Crystallography Open Database"}, "values": {"r²SCAN_gap_without_the_coupling_eV": 2.05, "r²SCAN_gap_with_the_coupling_eV": 2.05, "valence_top_at": "zone-boundary point k = (0.5, −0.5, 0)", "conduction_bottom_at": "zone-boundary point k = (0.5, −0.5, 0.5)", "valence_spin_splitting_meV": 0, "valence_spin_splitting_coefficient_α_eV_Å": 0, "conduction_spin_splitting_meV": 0, "conduction_spin_splitting_coefficient_α_eV_Å": 0}, "ground_state": {"method": "r²SCAN+rVV10", "program": "dft", "energy_above_hull_meV_per_atom": 246, "magnetic_order": "none"}, "notes_on_the_results": {"notes": ["Without the coupling, neither edge is a threefold level that lies clear of the other bands, so no split-off energy is given."]}, "run_times": {"this_property": ["r²SCAN single point, 2 runs (78 atoms): 25 s (18 k-points) and 41 s (64 k-points) on 16 vCPUs (Intel Xeon).", "r²SCAN single point with band energies, 2 runs (78 atoms, 18 k-points): 36 s (bands at 45 k-points) and 2.0 min (bands at 94 k-points) on 16 vCPUs (Intel Xeon).", "r²SCAN+SOC single point with band energies (78 atoms, 18 k-points, with a search for the band edges over many further k-points): 48 s on 16 vCPUs (Intel Xeon).", "Together these used 73 vCPU-minutes."]}}